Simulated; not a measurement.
{"material": "Im-3m Fe(110) on Cmc2₁ WP₂(010)", "family": "joints between two conductors", "design": {"substrate": "WP2", "film": "Fe", "fit": 1}, "method": "One abrupt interface between two stoichiometric slabs in vacuum, at 0 K, with the film strained to the substrate. Indices are on the axes of each space group's standard setting. Each crystal was relaxed beforehand in r²SCAN+rVV10 in VASP. The learned potential PET-MAD ranked its faces and endings, and with D3 chose the arrangement, and but for magnetic metals and some other magnets set the film's thinning and inner displacements and each slab's far face, which DFT holds as they are. r²SCAN+rVV10 in our DFT code (PAW, 480 eV, dipole correction) relaxed up to 6 Å on each side of the interface, and the same atoms of each slab alone, for up to three pairs of endings. The values are those of the pair with the highest work of separation less the cost of its two cuts, which is the potential's less what the bare slabs gain in DFT.", "check_against_measurements": {"summary": "The works were compared with published values for 30 pairs. The 6 pairs of solid elements, whose values rest on estimated surface energies, were 0.27 J/m² off (root mean square), but the 24 of a metal on a carbide, nitride or boride, mostly measured as liquid drops and then raised by 28% (the median by which the solid metals' calculated surface energies exceed their liquids' measured surface tensions), were 1.3 J/m² too high on average, and their differences hardly beat predicting none (1.15 against 1.26 J/m²). The work functions of 41 faces, nearly all of elements, were 0.31 eV off, and 0.11 eV too low on average. Works between other compounds, and the distance, are unchecked. About a fifth of the library was added after this comparison: most of its magnets, ordered alloys and semimetals, every crystal of over 24 atoms, and those with Pr, Nd or a noble gas.", "properties": {"work of separation": {"bar": "missed, with an error in a change of 1.18 J/m², against a bar of 0.45 and 1.44 for predicting no change", "least_change_taken_as_resolved": "1.45 J/m²"}, "contact potential": {"bar": "missed, with an error in a change of 0.41 eV, against a bar of 0.30 and 0.82 for predicting no change", "least_change_taken_as_resolved": "0.45 eV"}}}, "warnings": ["Nothing tests how far the two crystals would react in time, or whether this interface could be grown. Other faces, endings or oxygen contents can give very different values."], "substrate": {"formula": "WP2", "space_group": "Cmc2_1", "lattice_lengths_A": [3.172, 11.144, 4.972], "face": "(010)", "cells_in_the_ending": 1, "outer_planes_before_relaxing": "P, WP at 1.3 Å", "on_the_relaxed_bare_face": "each element's outermost atom lies at a depth of 0.0 Å for P and 1.4 Å for W", "bare_work_function_eV": 5.05}, "film": {"formula": "Fe", "space_group": "Im-3m", "lattice_lengths_A": [2.855, 2.855, 2.855], "face": "(110)", "cells_in_the_ending": 1, "outer_planes_before_relaxing": "Fe, Fe at 2.0 Å", "note": "The lattice lengths are the unstrained crystal's, and the bare levels the strained film's.", "bare_work_function_eV": 5.02}, "fit": "11 cells of Fe(110) on 4 of WP₂(010), with [3-3-1] along [100], in 63.1 Å² and 138 atoms; the film is strained by +2.5% and −2.9% in the plane and +0.2% along its normal", "values": {"work_of_separation_J_per_m2": 3.15, "shortest_distance_across_A": 2.12, "contact_potential_eV": -0.03}, "standard_errors": {}, "definitions": {"work_of_separation_J_per_m2": "The energy to part the interface into two relaxed slabs, with the film still strained.", "shortest_distance_across_A": "The shortest distance between an atom of the substrate and one of the film.", "contact_potential_eV": "The film's work function less the substrate's, on the bare faces that join."}, "search": ["the learned potential PET-MAD, with D3's dispersion, relaxed 32 placings, and has a work of separation of 3.74 J/m² for this one", "WP₂ ends, before relaxing and in one cell of its face, in P, WP at 1.3 Å", "the potential has no spin, and was given Cr in place of Fe", "in the search, ferromagnetic Fe kept its bulk's structure throughout"], "other_endings": [], "bonding": "shortest distance across 2.12 Å (Fe–P, the film's atom first); contacts within 1.17 times their covalent radii and 0.7 Å of both atoms' shortest: Fe–P 19.0 per nm² at 2.12–2.69 Å, Fe–W 6.3 per nm² at 2.91–3.34 Å", "structure": {"cell_A": [[6.343, 0.0, 0.0], [0.0, 9.944, 0.0], [0.0, 0.0, 40.96]], "symbols": "P W P P W P P W P P W P P W P P W P P W P P W P P W P P W P P W P P W P P W P P W P P W P P W P P W P P W P P W P P W P P W P P W P P W P P W P Fe Fe Fe Fe Fe Fe Fe Fe Fe Fe Fe Fe Fe Fe Fe Fe Fe Fe Fe Fe Fe Fe Fe Fe Fe Fe Fe Fe Fe Fe Fe Fe Fe Fe Fe Fe Fe Fe Fe Fe Fe Fe Fe Fe Fe Fe Fe Fe Fe Fe Fe Fe Fe Fe Fe Fe Fe Fe Fe Fe Fe Fe Fe Fe Fe Fe", "substrate_atoms": 72, "positions_from_the_learned_potential_A": [[1.59, 3.79, 6.69], [0.0, 2.5, 8.1], [1.59, 0.56, 8.06], [1.59, 3.08, 9.83], [3.18, 4.97, 10.0], [1.59, 1.46, 11.23], [3.17, 3.98, 12.32], [1.59, 2.48, 13.52], [3.17, 0.58, 13.79], [3.17, 3.07, 15.34], [1.59, 4.97, 15.6], [3.17, 1.49, 16.8], [1.58, 3.95, 17.87], [0.0, 2.48, 19.09], [1.55, 0.57, 19.37], [1.61, 3.11, 20.92], [3.19, 4.93, 21.0], [1.32, 1.51, 22.29], [1.59, 8.76, 6.69], [0.0, 7.47, 8.1], [1.59, 5.54, 8.06], [1.59, 8.05, 9.83], [3.18, 9.94, 10.0], [1.59, 6.43, 11.23], [3.17, 8.95, 12.32], [1.59, 7.45, 13.52], [3.17, 5.55, 13.79], [3.17, 8.04, 15.34], [1.59, 9.94, 15.6], [3.17, 6.47, 16.8], [1.58, 8.93, 17.91], [6.32, 7.47, 19.13], [1.61, 5.59, 19.26], [1.55, 8.13, 20.97], [3.15, 9.94, 21.19], [1.82, 6.41, 22.2], [4.76, 3.79, 6.69], [3.18, 2.5, 8.1], [4.76, 0.56, 8.06], [4.76, 3.08, 9.83], [0.0, 4.97, 10.0], [4.76, 1.46, 11.23], [6.34, 3.98, 12.32], [4.76, 2.48, 13.52], [6.34, 0.58, 13.79], [6.34, 3.07, 15.34], [4.76, 4.97, 15.6], [6.34, 1.49, 16.8], [4.75, 3.95, 17.87], [3.17, 2.47, 19.1], [4.7, 0.56, 19.35], [4.81, 3.11, 20.9], [0.08, 4.95, 21.04], [4.63, 1.53, 22.37], [4.76, 8.76, 6.69], [3.18, 7.47, 8.1], [4.76, 5.54, 8.06], [4.76, 8.05, 9.83], [0.0, 9.94, 10.0], [4.76, 6.43, 11.23], [6.34, 8.95, 12.32], [4.76, 7.45, 13.52], [6.34, 5.55, 13.79], [6.34, 8.04, 15.34], [4.76, 9.94, 15.6], [6.34, 6.47, 16.8], [4.75, 8.92, 17.89], [3.18, 7.47, 19.12], [4.79, 5.56, 19.29], [4.7, 8.03, 21.07], [6.24, 9.94, 21.12], [4.84, 6.11, 22.35], [1.31, 5.0, 34.27], [1.6, 3.64, 32.25], [1.31, 5.0, 30.22], [1.6, 3.64, 28.2], [1.31, 5.0, 26.18], [1.6, 3.64, 24.15], [3.04, 6.81, 34.27], [3.33, 5.45, 32.25], [3.04, 6.81, 30.22], [3.33, 5.45, 28.2], [3.04, 6.81, 26.18], [3.33, 5.45, 24.15], [3.62, 4.1, 34.27], [3.9, 2.74, 32.25], [3.62, 4.1, 30.22], [3.9, 2.74, 28.2], [3.62, 4.1, 26.18], [3.9, 2.74, 24.15], [5.35, 5.9, 34.27], [5.63, 4.55, 32.25], [5.35, 5.9, 30.22], [5.63, 4.55, 28.2], [5.35, 5.9, 26.18], [5.63, 4.55, 24.15], [0.73, 7.71, 34.27], [1.02, 6.36, 32.25], [0.73, 7.71, 30.22], [1.02, 6.36, 28.2], [0.73, 7.71, 26.18], [1.02, 6.36, 24.15], [2.46, 9.52, 34.27], [2.75, 8.16, 32.25], [2.46, 9.52, 30.22], [2.75, 8.16, 28.2], [2.46, 9.52, 26.18], [2.75, 8.16, 24.15], [4.77, 8.62, 34.27], [5.06, 7.26, 32.25], [4.77, 8.62, 30.22], [5.06, 7.26, 28.2], [4.77, 8.62, 26.18], [5.06, 7.26, 24.15], [0.16, 0.48, 34.27], [0.44, 9.07, 32.25], [0.16, 0.48, 30.22], [0.44, 9.07, 28.2], [0.16, 0.48, 26.18], [0.44, 9.07, 24.15], [1.89, 2.29, 34.27], [2.17, 0.93, 32.25], [1.89, 2.29, 30.22], [2.17, 0.93, 28.2], [1.89, 2.29, 26.18], [2.17, 0.93, 24.15], [4.19, 1.38, 34.27], [4.48, 0.03, 32.25], [4.19, 1.38, 30.22], [4.48, 0.03, 28.2], [4.19, 1.38, 26.18], [4.48, 0.03, 24.15], [5.92, 3.19, 34.27], [6.21, 1.84, 32.25], [5.92, 3.19, 30.22], [6.21, 1.84, 28.2], [5.92, 3.19, 26.18], [6.21, 1.84, 24.15]], "relaxed_positions_A": [[1.59, 3.79, 6.69], [0.0, 2.5, 8.1], [1.59, 0.56, 8.06], [1.59, 3.08, 9.83], [3.18, 4.97, 10.0], [1.59, 1.46, 11.23], [3.17, 3.98, 12.32], [1.59, 2.48, 13.52], [3.17, 0.58, 13.79], [3.17, 3.07, 15.34], [1.59, 4.97, 15.6], [3.17, 1.49, 16.8], [1.59, 3.96, 17.88], [-0.0, 2.47, 19.11], [1.56, 0.57, 19.35], [1.62, 3.12, 20.91], [3.2, 4.94, 21.07], [1.45, 1.5, 22.26], [1.59, 8.76, 6.69], [0.0, 7.47, 8.1], [1.59, 5.54, 8.06], [1.59, 8.05, 9.83], [3.18, 9.94, 10.0], [1.59, 6.43, 11.23], [3.17, 8.95, 12.32], [1.59, 7.45, 13.52], [3.17, 5.55, 13.79], [3.17, 8.04, 15.34], [1.59, 9.94, 15.6], [3.17, 6.47, 16.8], [1.59, 8.93, 17.89], [6.34, 7.45, 19.13], [1.61, 5.57, 19.3], [1.56, 8.09, 20.98], [3.12, 9.93, 21.16], [1.69, 6.38, 22.24], [4.76, 3.79, 6.69], [3.18, 2.5, 8.1], [4.76, 0.56, 8.06], [4.76, 3.08, 9.83], [0.0, 4.97, 10.0], [4.76, 1.46, 11.23], [6.34, 3.98, 12.32], [4.76, 2.48, 13.52], [6.34, 0.58, 13.79], [6.34, 3.07, 15.34], [4.76, 4.97, 15.6], [6.34, 1.49, 16.8], [4.76, 3.95, 17.88], [3.17, 2.47, 19.1], [4.72, 0.56, 19.35], [4.78, 3.08, 20.92], [0.04, 4.95, 21.08], [4.64, 1.48, 22.35], [4.76, 8.76, 6.69], [3.18, 7.47, 8.1], [4.76, 5.54, 8.06], [4.76, 8.05, 9.83], [0.0, 9.94, 10.0], [4.76, 6.43, 11.23], [6.34, 8.95, 12.32], [4.76, 7.45, 13.52], [6.34, 5.55, 13.79], [6.34, 8.04, 15.34], [4.76, 9.94, 15.6], [6.34, 6.47, 16.8], [4.76, 8.92, 17.89], [3.17, 7.45, 19.12], [4.79, 5.55, 19.31], [4.72, 8.04, 21.0], [6.28, 9.94, 21.14], [4.82, 6.3, 22.33], [1.32, 5.0, 34.18], [1.61, 3.65, 32.16], [1.32, 5.0, 30.13], [1.61, 3.64, 28.08], [1.31, 4.96, 26.04], [1.57, 3.64, 23.75], [3.05, 6.81, 34.18], [3.34, 5.46, 32.16], [3.05, 6.81, 30.13], [3.33, 5.44, 28.09], [3.03, 6.81, 26.06], [3.25, 5.5, 23.93], [3.62, 4.1, 34.18], [3.91, 2.74, 32.16], [3.62, 4.1, 30.13], [3.91, 2.75, 28.08], [3.62, 4.11, 26.01], [3.92, 2.82, 24.03], [5.35, 5.91, 34.18], [5.64, 4.55, 32.16], [5.35, 5.91, 30.13], [5.65, 4.53, 28.09], [5.34, 5.87, 26.11], [5.62, 4.56, 23.9], [0.74, 7.72, 34.18], [1.03, 6.36, 32.16], [0.74, 7.72, 30.13], [1.02, 6.35, 28.1], [0.73, 7.75, 26.1], [0.9, 6.36, 24.21], [2.47, 9.52, 34.18], [2.76, 8.17, 32.16], [2.47, 9.52, 30.13], [2.76, 8.16, 28.1], [2.49, 9.5, 26.07], [2.77, 8.15, 23.96], [4.78, 8.62, 34.18], [5.07, 7.26, 32.16], [4.78, 8.62, 30.13], [5.06, 7.26, 28.12], [4.78, 8.65, 26.13], [5.04, 7.35, 24.24], [0.16, 0.48, 34.18], [0.45, 9.07, 32.16], [0.16, 0.48, 30.13], [0.45, 9.09, 28.11], [0.2, 0.48, 26.04], [0.51, 9.03, 23.88], [1.89, 2.29, 34.18], [2.18, 0.94, 32.16], [1.89, 2.29, 30.13], [2.18, 0.95, 28.08], [1.9, 2.32, 26.01], [2.37, 0.87, 24.1], [4.2, 1.39, 34.18], [4.49, 0.03, 32.16], [4.2, 1.39, 30.13], [4.49, 0.05, 28.11], [4.23, 1.38, 26.06], [4.57, -0.08, 24.03], [5.93, 3.2, 34.18], [6.22, 1.84, 32.16], [5.93, 3.2, 30.13], [6.22, 1.85, 28.08], [5.93, 3.19, 25.99], [6.28, 1.75, 23.99]], "largest_force_eV_per_A": 0.03}, "run_times": ["structure search with the learned potential PET-MAD and D3 (138 atoms): 119 s on 16 vCPUs (Intel Xeon).", "r²SCAN+rVV10 relaxation of a slab in our DFT code (138 atoms): 6,748 s on 16 vCPUs (Intel Xeon).", "r²SCAN+rVV10 relaxation of a slab in our DFT code, 3 runs (66 to 138 atoms): 54 to 3,880 s each on 16 vCPUs (AMD EPYC).", "r²SCAN+rVV10 single point of a slab in our DFT code (138 atoms): 730 s on 60 vCPUs (AMD EPYC).", "r²SCAN+rVV10 single point of a slab in our DFT code, 2 runs (66 to 72 atoms): 57 to 302 s each on 16 vCPUs (Intel Xeon)."]}